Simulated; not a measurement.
{"material": "amorphous SiO₂/largely crystalline HfO₂ with an oxide layer of 75% La and 25% Tc", "family": "dipole layers between amorphous silica and largely crystalline hafnia", "design": {"dopant": "La", "codopant": "Tc", "share": 25}, "added_cations_1e14_per_cm2": {"La": 5.44, "Tc": 1.81}, "method": "Learned potentials made this structure. NEP89 quenched the two films, and PET-MAD relaxed them, and then, with every mass set to 25 u, melted the middle of the stack at 5000 K, held it at 3200 K for 4.5 ps, cooled it to 1400 K in 9 ps and then to 100 K, and relaxed it. r²SCAN at 500 eV (PAW, Γ point, dipole correction) then relaxed it for up to 12 steps, towards 0.12 eV/Å. Atoms tagged 0 stayed where the potentials put them, and those tagged 2 moved as one body. The undoped stacks' and crystalline oxides' values were calculated beforehand in the DFT code, with the same PAW files. A threshold shift is the vacuum step of a blank, which is the same stack with a layer of HfO₂, less this stack's. In trials with Tc alone, no chain of bonds joined the silica to the hafnia in 8 of 11 cells. The shift of such a cell is that of two separate faces with the oxide between them, and not of a bonded gate stack.", "check_against_measurements": "This method missed its check: for six elements, differences between mean shifts were 0.32 V off, where 0.25 was allowed and predicting no change gives 0.44. That supports a large change's direction, and not its size. The other quantities are unchecked. No measured shift was compared for Tc.", "limits": "There is no silicon channel, gate metal or fixed charge, and the layer was put at the interface by hand. The potentials have no explicit long-range electrostatics. PET-MAD's energies favour large dipoles more than r²SCAN's do, so it probably exaggerates differences between layers. The slab's free faces can set its gap. The melt's height is fixed by an assumed volume for each oxide, which the added thickness mostly repeats.", "note": "This is one small glass. Its step scatters from glass to glass by 0.6 to 1.2 V, depending on the layer, so only the mean of many is a prediction. A state's shares are as the DFT code divides it among the atoms, and another division would give other shares.", "zero_of_the_shifts": "The blank only adds HfO₂ to HfO₂, which should shift nothing, yet its vacuum step lies 0.26 ± 0.05 V from that of the stack with no layer, for an unknown cause. So the zero of these shifts is unsure by about that much, and those from the blank were mostly more negative than the measured ones.", "threshold_shift_of_all_cells_V": {"mean": -0.511, "standard_error": 0.071, "cells": 113, "mean_from_the_stack_with_no_layer": -0.247}, "left_out_of_the_mean_because": "the gap was under 0.2 eV", "r2SCAN": {"vacuum_step_hafnia_less_silica_eV": -2.727, "slab_gap_eV": 0.056, "highest_filled_state_shares": {"Si": 0.04, "O": 0.95, "Hf": 0.0, "Tc": 0.0, "La": 0.0}, "lowest_empty_state_shares": {"Si": 0.0, "O": 0.44, "Hf": 0.04, "Tc": 0.51, "La": 0.01}, "threshold_shift_V": 0.862, "largest_force_left_eV_per_angstrom": 0.108, "dopants": {"La": {"effective_coordination_number": 5.96, "oxygen_bond_angstrom": 2.454, "share_of_its_oxygens_on_Si": 0.44, "share_of_its_oxygens_on_Hf": 0.53}, "Tc": {"effective_coordination_number": 5.04, "oxygen_bond_angstrom": 1.81, "share_of_its_oxygens_on_Si": 0.09, "share_of_its_oxygens_on_Hf": 0.64}}, "Si_O_Si_bridges": 41, "oxygens_on_one_Si": 15, "O_O_bonds": 0}, "structure_from_the_learned_potentials": {"cell_angstrom": [10.5, 10.5, 30.0], "elements": "Si O O O O Si O Si O O O O O O O O Si O O O O Si Si O Si Si Si Si O O O O O O O O O Si O O O Si Si O O O Si O Si Si Si Si O O Si O O O O O O O Si Si O O Si Si O Si O O O O O O O Hf O O O O O O Hf Hf Hf Hf Hf Hf Hf O O Hf Hf Hf Hf Hf Hf Hf Hf Hf Hf O O O O O Hf O O O Hf O O Hf O O O O O O O O O O O O O Hf O O Hf O O O O O Hf O O O O O Tc O O O O O La O O O O O La O Tc O La La O La O O O La", "tags": "000001100110010111111111100010001000000110111110011101001001010011111110221112121112121112222121111112212212211121221112221222122211222211122112111111111111111111111111", "positions_angstrom": [[9.438, 1.567, 7.228], [3.667, 6.087, 7.387], [10.252, 8.343, 5.607], [7.912, 2.169, 7.38], [0.241, 3.894, 8.509], [9.738, 7.004, 11.994], [8.851, 1.771, 13.035], [0.986, 3.529, 7.135], [6.335, 0.138, 7.142], [6.383, 5.8, 11.671], [5.949, 0.323, 11.276], [3.45, 8.221, 8.91], [4.907, 9.695, 5.25], [3.02, 1.62, 11.335], [9.073, 8.654, 8.106], [9.431, 3.395, 10.397], [1.55, 5.395, 11.994], [8.287, 1.078, 10.288], [1.187, 5.13, 10.432], [4.87, 9.828, 13.605], [1.992, 9.799, 12.04], [6.25, 7.049, 10.684], [9.185, 1.908, 16.019], [9.33, 5.586, 11.222], [10.164, 4.877, 9.763], [6.342, 1.71, 7.497], [2.511, 9.424, 8.32], [1.383, 8.343, 5.81], [6.912, 7.257, 15.171], [2.467, 2.821, 7.258], [5.47, 8.047, 7.19], [5.261, 2.635, 6.681], [9.471, 1.366, 17.538], [9.355, 0.16, 6.447], [1.267, 4.969, 6.461], [10.402, 2.577, 6.372], [9.43, 6.233, 8.847], [3.481, 10.419, 5.662], [10.253, 1.352, 8.622], [1.989, 10.331, 9.512], [5.219, 6.574, 9.502], [2.72, 5.62, 6.14], [1.315, 9.595, 13.481], [3.129, 5.365, 12.402], [5.973, 1.782, 9.075], [5.801, 8.252, 11.8], [9.745, 1.796, 10.113], [7.583, 8.795, 5.862], [6.082, 9.27, 6.327], [6.737, 1.514, 10.492], [6.065, 9.767, 12.499], [8.967, 7.672, 9.378], [2.229, 6.995, 5.377], [8.735, 7.087, 13.24], [9.071, 9.065, 6.518], [2.196, 9.582, 5.092], [0.416, 1.23, 11.066], [1.453, 8.596, 7.416], [3.56, 4.339, 5.474], [7.418, 7.714, 9.824], [3.37, 10.364, 7.302], [9.742, 8.102, 10.757], [4.518, 7.212, 8.199], [3.714, 2.834, 6.161], [7.541, 9.922, 13.203], [0.825, 4.193, 12.892], [8.908, 0.27, 13.579], [2.291, 7.215, 15.468], [1.623, 7.893, 16.79], [1.897, 0.543, 10.972], [6.548, 2.877, 11.333], [3.457, 1.497, 5.231], [0.155, 9.79, 22.882], [3.66, 2.016, 23.09], [7.528, 3.078, 19.182], [9.128, 0.452, 15.242], [1.909, 3.313, 21.268], [7.158, 0.544, 24.47], [5.407, 3.783, 21.215], [7.154, 9.79, 22.883], [5.373, 1.929, 13.958], [8.896, 5.776, 21.069], [1.885, 5.802, 20.935], [5.406, 6.951, 24.901], [7.298, 4.384, 20.664], [3.658, 0.542, 24.469], [8.753, 7.077, 19.46], [6.97, 9.636, 20.478], [3.919, 0.768, 14.749], [1.906, 8.381, 23.366], [8.907, 3.134, 23.386], [8.905, 4.508, 24.855], [1.908, 1.694, 24.906], [1.392, 3.829, 14.719], [5.407, 8.381, 23.366], [10.44, 9.701, 20.715], [4.117, 0.472, 17.922], [9.145, 2.033, 19.428], [5.958, 3.2, 15.535], [3.63, 4.714, 20.722], [3.749, 9.682, 20.752], [7.156, 5.8, 24.48], [3.656, 5.801, 24.48], [5.361, 8.58, 21.272], [8.906, 6.95, 24.901], [5.405, 9.755, 24.833], [10.2, 9.775, 13.28], [1.904, 4.508, 24.855], [5.408, 3.133, 23.387], [3.303, 3.397, 19.145], [3.299, 9.245, 18.876], [9.082, 3.239, 21.222], [0.156, 5.8, 24.479], [7.05, 5.883, 19.396], [3.655, 4.541, 22.901], [0.158, 0.544, 24.469], [0.505, 0.956, 20.008], [10.372, 8.689, 19.018], [4.066, 6.11, 19.398], [0.156, 4.542, 22.9], [5.406, 4.509, 24.854], [7.157, 4.542, 22.9], [1.851, 8.811, 21.149], [0.157, 2.019, 23.09], [8.91, 9.753, 24.834], [1.905, 6.95, 24.899], [3.576, 10.006, 16.339], [3.657, 7.264, 23.084], [0.156, 7.264, 23.082], [8.907, 8.38, 23.366], [8.815, 8.45, 21.179], [8.441, 6.706, 17.187], [1.909, 3.133, 23.386], [8.908, 1.693, 24.908], [7.156, 7.264, 23.083], [7.159, 2.018, 23.092], [2.959, 1.065, 20.549], [2.255, 1.282, 17.971], [0.152, 4.782, 20.773], [5.41, 1.693, 24.908], [1.908, 9.755, 24.834], [10.43, 5.958, 19.1], [9.723, 8.186, 15.48], [3.652, 9.789, 22.881], [8.619, 6.889, 15.437], [1.818, 0.259, 14.528], [5.545, 4.69, 16.722], [0.032, 2.714, 15.605], [4.92, 1.649, 16.504], [0.435, 3.267, 19.234], [1.916, 7.216, 19.018], [7.27, 8.494, 18.964], [5.373, 0.17, 19.653], [7.861, 2.782, 15.805], [1.732, 5.679, 15.345], [5.98, 4.462, 13.929], [5.612, 6.624, 17.641], [2.995, 2.737, 14.525], [1.982, 2.242, 19.617], [8.563, 0.394, 20.394], [8.163, 4.006, 12.596], [4.364, 3.189, 12.225], [9.203, 5.328, 15.021], [5.067, 6.568, 13.588], [3.903, 7.081, 15.595], [1.849, 8.24, 14.247], [0.807, 6.79, 12.406], [0.853, 10.066, 16.691]]}, "structure_after_r2SCAN": {"cell_angstrom": [10.5, 10.5, 30.0], "elements": "Si O O O O Si O Si O O O O O O O O Si O O O O Si Si O Si Si Si Si O O O O O O O O O Si O O O Si Si O O O Si O Si Si Si Si O O Si O O O O O O O Si Si O O Si Si O Si O O O O O O O Hf O O O O O O Hf Hf Hf Hf Hf Hf Hf O O Hf Hf Hf Hf Hf Hf Hf Hf Hf Hf O O O O O Hf O O O Hf O O Hf O O O O O O O O O O O O O Hf O O Hf O O O O O Hf O O O O O Tc O O O O O La O O O O O La O Tc O La La O La O O O La", "tags": "000001100110010111111111100010001000000110111110011101001001010011111110221112121112121112222121111112212212211121221112221222122211222211122112111111111111111111111111", "positions_angstrom": [[9.438, 1.567, 7.228], [3.667, 6.087, 7.387], [10.252, 8.343, 5.607], [7.912, 2.169, 7.38], [0.241, 3.894, 8.509], [9.672, 7.01, 11.973], [8.68, 1.774, 12.972], [0.986, 3.529, 7.135], [6.335, 0.138, 7.142], [6.369, 5.847, 11.683], [5.846, 0.343, 11.225], [3.45, 8.221, 8.91], [4.907, 9.695, 5.25], [2.942, 1.472, 11.488], [9.073, 8.654, 8.106], [9.373, 3.401, 10.366], [1.425, 5.372, 11.974], [8.24, 1.068, 10.269], [1.117, 5.15, 10.41], [4.66, 9.807, 13.506], [1.793, 9.66, 11.96], [6.224, 7.061, 10.652], [8.919, 1.932, 15.904], [9.258, 5.6, 11.222], [10.115, 4.874, 9.722], [6.342, 1.71, 7.497], [2.511, 9.424, 8.32], [1.383, 8.343, 5.81], [6.64, 7.242, 14.976], [2.467, 2.821, 7.258], [5.47, 8.047, 7.19], [5.261, 2.635, 6.681], [9.121, 1.379, 17.436], [9.355, 0.16, 6.447], [1.267, 4.969, 6.461], [10.402, 2.577, 6.372], [9.43, 6.233, 8.847], [3.481, 10.419, 5.662], [10.253, 1.352, 8.622], [1.967, 10.347, 9.495], [5.214, 6.54, 9.488], [2.72, 5.62, 6.14], [1.082, 9.612, 13.382], [3.004, 5.324, 12.36], [5.939, 1.801, 9.062], [5.679, 8.269, 11.709], [9.698, 1.797, 10.094], [7.583, 8.795, 5.862], [6.082, 9.27, 6.327], [6.692, 1.509, 10.465], [5.887, 9.771, 12.432], [8.949, 7.674, 9.361], [2.229, 6.995, 5.377], [8.685, 7.149, 13.242], [9.071, 9.065, 6.518], [2.196, 9.582, 5.092], [0.351, 1.224, 11.07], [1.453, 8.596, 7.416], [3.56, 4.339, 5.474], [7.402, 7.719, 9.816], [3.37, 10.364, 7.302], [9.699, 8.111, 10.758], [4.518, 7.212, 8.199], [3.714, 2.834, 6.161], [7.341, 9.912, 13.175], [0.67, 4.17, 12.838], [8.694, 0.277, 13.501], [2.031, 7.184, 15.388], [1.391, 7.796, 16.75], [1.803, 0.477, 10.97], [6.488, 2.871, 11.31], [3.457, 1.497, 5.231], [-0.331, 9.817, 22.69], [3.173, 2.043, 22.898], [7.039, 3.052, 19.019], [8.898, 0.458, 15.162], [1.413, 3.255, 21.049], [6.672, 0.571, 24.278], [4.919, 3.777, 21.005], [6.668, 9.817, 22.691], [5.172, 1.896, 13.892], [8.433, 5.794, 20.874], [1.427, 5.785, 20.838], [4.92, 6.978, 24.709], [6.818, 4.397, 20.466], [3.171, 0.569, 24.277], [8.312, 7.08, 19.234], [6.538, 9.618, 20.317], [3.672, 0.77, 14.613], [1.42, 8.408, 23.174], [8.421, 3.161, 23.194], [8.418, 4.535, 24.663], [1.421, 1.721, 24.714], [1.196, 3.788, 14.661], [4.92, 8.408, 23.174], [9.969, 9.749, 20.526], [3.722, 0.592, 17.815], [8.669, 2.057, 19.262], [5.675, 3.222, 15.419], [3.178, 4.77, 20.542], [3.295, 9.819, 20.582], [6.669, 5.828, 24.288], [3.17, 5.828, 24.288], [4.864, 8.648, 21.079], [8.419, 6.977, 24.709], [4.919, 9.782, 24.641], [9.974, 9.77, 13.219], [1.418, 4.535, 24.663], [4.921, 3.16, 23.195], [2.628, 3.644, 18.866], [2.741, 9.42, 18.738], [8.623, 3.266, 21.029], [-0.33, 5.827, 24.287], [6.615, 5.881, 19.208], [3.168, 4.568, 22.709], [-0.329, 0.571, 24.277], [0.146, 1.059, 19.919], [9.956, 8.756, 18.843], [3.666, 6.19, 19.32], [-0.331, 4.569, 22.707], [4.92, 4.536, 24.662], [6.67, 4.57, 22.708], [1.404, 8.897, 20.99], [-0.33, 2.046, 22.898], [8.423, 9.78, 24.642], [1.419, 6.977, 24.707], [3.25, 10.071, 16.252], [3.17, 7.291, 22.892], [-0.331, 7.291, 22.89], [8.42, 8.407, 23.174], [8.371, 8.471, 20.992], [8.046, 6.708, 17.061], [1.422, 3.16, 23.194], [8.421, 1.72, 24.716], [6.67, 7.291, 22.891], [6.672, 2.046, 22.899], [2.732, 1.256, 20.101], [1.753, 1.446, 17.751], [-0.328, 4.805, 20.593], [4.923, 1.72, 24.716], [1.421, 9.782, 24.642], [10.032, 5.997, 18.953], [9.444, 8.208, 15.516], [3.165, 9.816, 22.689], [8.345, 6.902, 15.285], [1.592, 0.333, 14.346], [5.163, 4.666, 16.646], [-0.217, 2.725, 15.541], [4.591, 1.713, 16.442], [-0.065, 3.329, 18.985], [1.512, 7.29, 18.977], [6.827, 8.5, 18.796], [4.998, 0.178, 19.451], [7.591, 2.795, 15.678], [1.484, 5.661, 15.22], [5.713, 4.468, 13.842], [5.268, 6.65, 17.387], [2.833, 2.77, 14.498], [1.481, 2.342, 19.319], [8.142, 0.402, 20.214], [8.05, 4.043, 12.561], [4.272, 3.166, 12.106], [8.907, 5.312, 14.966], [4.81, 6.596, 13.418], [3.642, 7.113, 15.45], [1.499, 8.322, 14.311], [0.727, 6.778, 12.421], [0.514, 9.924, 16.438]]}, "run_times": ["melt and quench of 2 cells with the learned potential PET-MAD, 64 runs (168 atoms): 2,134 to 11,784 s each on 4 vCPUs (AMD EPYC, Intel Xeon).", "r²SCAN relaxation, 128 runs (168 atoms): 155 to 1,141 s each on 16 vCPUs (AMD EPYC, Intel Xeon).", "HSE06 single point, 4 runs (168 atoms): 984 to 2,833 s each on 16 vCPUs (AMD EPYC, Intel Xeon)."]}